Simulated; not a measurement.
{"formula": "Au6ZnSn2", "space_group": "Cmmm", "property": "optical response and colour of a metal", "method": {"name": "r²SCAN", "program": "dft", "known_error": "In our tests on 21 metals, its reflectance near 633 nm missed the measured one by 4 percentage points in the median, but by 19 to 28 in copper, TiN and AuAl₂, and in an earlier test by 38 in VN."}, "notes": ["The spectrum is that of independent particles, without local fields or spin–orbit coupling. The free electrons' damping isn't calculated, but taken as 0.1 eV. The transitions between bands are smeared by 0.1 eV, and their lifetimes, which would smooth peaks and dips, are left out.", "A reflectance is a flat surface's at normal incidence, and the colour is that of its mirror reflection in daylight. They and ε are means over polarisations. The film is free-standing and has that mean ε, and the sunlight is AM1.5G. The sphere is far smaller than the wavelength, and a value for a range is a mean over photon energy.", "r²SCAN puts the filled d bands of Au too high, so any transitions from them begin too low, in a true metal by some tenths of an eV.", "The lowest plasmon is taken as the first energy at which ε₁ rises through zero with an ε₂ under 2, or under 5 if that zero is sharp. The strongest peak of energy loss can lie far higher. Over 8 eV ε₁ often grazes zero, so the plasmon can be many eV wide, and another zero could have counted. Its energy hasn't been tested against measurement."], "structure": {"cell": {"a": 7.313, "b": 13.827, "c": 3.564}, "sites": [["Au", "4g", 0.2079, 0, 0], ["Au", "8q", 0.1953, 0.3463, 0.5], ["Zn", "2c", 0.5, 0, 0.5], ["Sn", "4i", 0, 0.1928, 0]], "relaxed_in": "r²SCAN", "starting_structure": "a calculated one from the Alexandria database"}, "values": {"unscreened_plasma_energy_of_free_electrons_eV": 5.55, "least_unscreened_plasma_energy_over_polarisations_eV": 5.45, "polarisation_of_plasmon_and_onset": "none, as they are those of the mean ε", "lowest_plasmon_eV": 10.06, "interband_onset_eV": null, "reflectance_percent": {"450 nm": 73, "550 nm": 75, "633 nm": 77, "650 nm": 78}, "permittivity_at_633_nm": {"ε1": -21, "ε2": 18}, "interband_ε2": {"0.5 eV": 133, "0.75 eV": 104, "1 eV": 73, "1.25 eV": 44, "1.5 eV": 30, "2 eV": 17, "3 eV": 7.3, "5 eV": 5.2}, "plasmonic_quality_−ε1/ε2_at_633_nm": 1.1, "colour_CIELAB": {"L*": 90, "a*": 0, "b*": 2, "C*": 2}, "sunlight_absorbed_by_an_opaque_piece_percent": 22, "daylight_through_a_10_nm_film_percent": 22, "width_of_hyperbolic_range_eV": 0.0, "absorption_of_a_small_sphere_in_water_um2_per_um3": {"400 to 700 nm": 14, "700 to 1350 nm": 2.2}, "mean_interband_ε2_from_800_to_2500_nm": 73}, "ground_state": {"method": "r²SCAN", "program": "dft", "energy_above_hull_meV_per_atom": 97, "magnetic_order": "none"}, "notes_on_the_results": {"notes": ["The free electrons' plasma energy is 5.55 eV (5.4 along a, 5.5 along b and 5.7 along c). With the transitions between bands, the lowest plasmon lies at 10.06 eV, where the mean ε₁ rises through zero and ε₂, with the free electrons' part, is 2.0.", "The mean ε₂ of the transitions between bands is already over 1 at 0.3 eV, the lowest energy that is looked at, so no onset is given. A clear window, in which it stays under 1 just above the plasmon, is looked for only where the plasmon lies under 5 eV.", "At 633 nm, depending on the polarisation, it reflects 80% along a, 75% along b and 77% along c, a contrast of 5 points.", "The absorption of a small sphere of it in water has no strong, clear peak between 0.5 and 5 eV, but rises to 98 μm² per μm³ by 5 eV. The sphere's plasmon needs ε₁ near −3.5 and a small ε₂."]}, "run_times": {"this_property": ["r²SCAN single point with independent-particle optics (9 atoms, 360 k-points, 180-point k-mesh for the optics, 132 bands, k·p interpolation between the k-points): 3.0 min on 4 vCPUs (Intel Xeon)."]}}